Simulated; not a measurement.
{"formula": "CrTi3Te6", "space_group": "R-3", "property": "electric field gradients and quadrupole couplings", "method": {"name": "r²SCAN", "program": "dft", "known_error": "In our tests on 74 crystals, none a known magnet or with a U, 83 quadrupole couplings lay typically 10% from the measured ones, but small ones can be far off, and in four salts with nearly degenerate d orbitals Fe's Mössbauer splittings were mostly 1.6 to 3 times too large."}, "notes": ["The gradients are for atoms at rest. Vzz is the tensor's principal value of largest size. A coupling is the size of eQVzz/h, for the isotope's tabulated quadrupole moment Q (Stone, IAEA, INDC(NDS)-0833, 2021). A site's number counts its element's sites in the structure's order.", "Spin–orbit coupling is left out, which can move the gradients at and beside Te. In our tests it moved some heavy elements' by next to nothing, and Bi's in Bi₂Se₃ by over half.", "The gradients are those of the magnetic state, whose order, uneven filling of the orbitals or slight distortion can give a site a gradient or an asymmetry that the structure's symmetry forbids. Where it makes a site's atoms differ, the largest is given. An NQR line leaves out the hyperfine field of that order, which would split it.", "The remaining notes are on the crystal's structure and ground state.", "r²SCAN can give a metal moments that are too large, or that the real one lacks, and can choose the wrong order."], "caution": "Some of these results are doubtful; see the notes after them.", "values": {"sites": {"Cr": {"Vzz_1e21_V_per_m2": -1.09, "asymmetry": 0.0, "isotope": "53Cr", "quadrupole_coupling_size_MHz": 3.94, "highest_NQR_line_MHz": 1.97}, "Ti1": {"Vzz_1e21_V_per_m2": -1.4, "asymmetry": 0.0, "Vzz_axis": "along c", "isotope": "49Ti", "quadrupole_coupling_size_MHz": 8.36, "highest_NQR_line_MHz": 1.79}, "Ti2": {"Vzz_1e21_V_per_m2": -1.76, "asymmetry": 0.0, "Vzz_axis": "along c", "isotope": "49Ti", "quadrupole_coupling_size_MHz": 10.5, "highest_NQR_line_MHz": 2.26}, "Te": {"Vzz_1e21_V_per_m2": 9.61, "asymmetry": 0.37}}}, "structure": {"cell": {"a": 6.753, "c": 19.907}, "sites": [["Cr", "3a", 0, 0, 0], ["Ti", "3b", 0, 0, 0.5], ["Ti", "6c", 0, 0, 0.1663], ["Te", "18f", -0.0008, 0.3359, 0.9175]], "relaxed_in": "r²SCAN", "starting_structure": "a calculated one from the Open Quantum Materials Database"}, "ground_state": {"method": "r²SCAN", "program": "dft", "energy_above_hull_meV_per_atom": 12, "magnetic_order": "ferromagnetic"}, "notes_on_the_results": {"notes": ["At Cr and Te, a coarser mesh of k-points may change the gradient by up to a quarter, or by 0.04 × 10²¹ V/m² where it is small.", "The remaining notes are on the crystal's structure and ground state.", "The Cr and Ti ions lie on a symmetry axis and, by a rough count from the net moment, may have their d level partly filled. Uniform strains that split it led to no clearly lower state, but no run started from a Jahn–Teller distortion that alternates from ion to ion. So r²SCAN could have missed a gap that needs such a distortion, or an order of the orbitals or charges."]}, "run_times": {"this_property": ["r²SCAN single point with electric field gradients, with its SCF unconverged (10 atoms, 12×12×12 k-mesh, spin-polarised): 9.0 min on 16 vCPUs (AMD EPYC).", "r²SCAN single point with electric field gradients, 2 runs (10 atoms, spin-polarised): 2.8 min (12×12×12 k-mesh) and 11 min (800 k-points) on 16 vCPUs (AMD EPYC).", "Together these used 6.1 vCPU-hours."]}}